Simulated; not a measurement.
{"material": "I4/m Ti₅Te₄(110) on Fm-3m VN(100)", "family": "joints between two conductors", "design": {"substrate": "VN", "film": "Ti5Te4", "fit": 1}, "method": "One abrupt interface between two stoichiometric slabs in vacuum, at 0 K, with the film strained to the substrate. Indices are on the axes of each space group's standard setting. Each crystal was relaxed beforehand in r²SCAN+rVV10 in VASP. The learned potential PET-MAD ranked its faces and endings, and with D3 chose the arrangement, and but for magnetic metals and some other magnets set the film's thinning and inner displacements and each slab's far face, which DFT holds as they are. r²SCAN+rVV10 in our DFT code (PAW, 480 eV, dipole correction) relaxed up to 6 Å on each side of the interface, and the same atoms of each slab alone, for up to three pairs of endings. The values are those of the pair with the highest work of separation less the cost of its two cuts, which is the potential's less what the bare slabs gain in DFT.", "check_against_measurements": {"summary": "The works were compared with published values for 30 pairs. The 6 pairs of solid elements, whose values rest on estimated surface energies, were 0.27 J/m² off (root mean square), but the 24 of a metal on a carbide, nitride or boride, mostly measured as liquid drops and then raised by 28% (the median by which the solid metals' calculated surface energies exceed their liquids' measured surface tensions), were 1.3 J/m² too high on average, and their differences hardly beat predicting none (1.15 against 1.26 J/m²). The work functions of 41 faces, nearly all of elements, were 0.31 eV off, and 0.11 eV too low on average. Works between other compounds, and the distance, are unchecked. About a fifth of the library was added after this comparison: most of its magnets, ordered alloys and semimetals, every crystal of over 24 atoms, and those with Pr, Nd or a noble gas.", "properties": {"work of separation": {"bar": "missed, with an error in a change of 1.18 J/m², against a bar of 0.45 and 1.44 for predicting no change", "least_change_taken_as_resolved": "1.45 J/m²"}, "contact potential": {"bar": "missed, with an error in a change of 0.41 eV, against a bar of 0.30 and 0.82 for predicting no change", "least_change_taken_as_resolved": "0.45 eV"}}}, "warnings": ["VN is taken to have no magnetic order, and so has no spin here, whether or not r²SCAN would give it a moment.", "Nothing tests how far the two crystals would react in time, or whether this interface could be grown. Other faces, endings or oxygen contents can give very different values."], "substrate": {"formula": "VN", "space_group": "Fm-3m", "lattice_lengths_A": [4.099, 4.099, 4.099], "face": "(100)", "cells_in_the_ending": 1, "outer_planes_before_relaxing": "VN, VN at 2.0 Å", "on_the_relaxed_bare_face": "each element's outermost atom lies at a depth of 0.0 Å for N and 0.3 Å for V", "bare_work_function_eV": 3.76}, "film": {"formula": "Ti5Te4", "space_group": "I4/m", "lattice_lengths_A": [10.152, 10.152, 3.738], "face": "(110)", "cells_in_the_ending": 1, "outer_planes_before_relaxing": "TiTe, Te at 0.8 Å, Ti at 2.0 Å, Ti at 2.4 Å", "on_the_relaxed_bare_face": "each element's outermost atom lies at a depth of 0.0 Å for Te and 0.5 Å for Ti", "note": "The lattice lengths are the unstrained crystal's, and the bare levels the strained film's.", "bare_work_function_eV": 3.7}, "fit": "4 cells of Ti₅Te₄(110) on 12 of VN(100), with [1-13] along [011], in 100.8 Å² and 216 atoms; the film is strained by −1.5% and −4.6% in the plane and +2.3% along its normal", "values": {"work_of_separation_J_per_m2": 1.15, "shortest_distance_across_A": 2.02, "contact_potential_eV": -0.05}, "standard_errors": {}, "definitions": {"work_of_separation_J_per_m2": "The energy to part the interface into two relaxed slabs, with the film still strained.", "shortest_distance_across_A": "The shortest distance between an atom of the substrate and one of the film.", "contact_potential_eV": "The film's work function less the substrate's, on the bare faces that join."}, "search": ["the learned potential PET-MAD, with D3's dispersion, relaxed 32 placings, and has a work of separation of 1.41 J/m² for this one", "VN ends, before relaxing and in one cell of its face, in VN, VN at 2.0 Å", "Ti₅Te₄ ends, before relaxing and in one cell of its face, in TiTe, Te at 0.8 Å, Ti at 2.0 Å, Ti at 2.4 Å"], "other_endings": [], "bonding": "shortest distance across 2.02 Å (Ti–N, the film's atom first); contacts within 1.17 times their covalent radii and 0.7 Å of both atoms' shortest: Ti–N 5.0 per nm² at 2.02–2.45 Å, Ti–V 2.0 per nm² at 2.68–2.81 Å, Te–V 6.0 per nm² at 3.00–3.39 Å", "structure": {"cell_A": [[8.696, 0.0, 0.0], [0.0, 11.595, 0.0], [0.0, 0.0, 38.4]], "symbols": "V N V N V N V N V N V N V N V N V N V N V N V N V N V N V N V N V N V N V N V N V N V N V N V N V N V N V N V N V N V N V N V N V N V N V N V N V N V N V N V N V N V N V N V N V N V N V N V N V N V N V N V N V N V N V N V N V N V N V N V N V N V N V N V N V N V N V N V N V N V N V N V N Te Ti Te Ti Ti Ti Te Ti Te Te Ti Te Ti Ti Ti Te Ti Te Te Ti Te Ti Ti Ti Te Ti Te Te Ti Te Ti Ti Ti Te Ti Te Te Ti Te Ti Ti Ti Te Ti Te Te Ti Te Ti Ti Ti Te Ti Te Te Ti Te Ti Ti Ti Te Ti Te Te Ti Te Ti Ti Ti Te Ti Te", "substrate_atoms": 144, "positions_from_the_learned_potential_A": [[1.45, 1.45, 6.9], [0.0, 2.9, 6.65], [0.0, 11.59, 8.7], [1.45, 1.45, 8.81], [1.45, 1.45, 10.85], [0.0, 0.0, 10.85], [8.63, 11.56, 12.79], [1.42, 1.46, 12.95], [1.38, 1.58, 15.1], [0.02, 0.04, 14.93], [8.58, 0.26, 16.88], [1.47, 1.5, 17.2], [1.45, 4.35, 6.9], [0.0, 5.8, 6.65], [0.0, 2.9, 8.7], [1.45, 4.35, 8.81], [1.45, 4.35, 10.85], [-0.0, 2.9, 10.85], [0.21, 2.97, 12.79], [1.48, 4.48, 12.88], [1.44, 4.33, 14.96], [8.67, 3.0, 14.87], [8.68, 2.96, 16.84], [1.4, 4.5, 16.98], [1.45, 7.25, 6.9], [0.0, 8.7, 6.65], [0.0, 5.79, 8.7], [1.45, 7.24, 8.81], [1.45, 7.25, 10.85], [-0.0, 5.8, 10.85], [8.57, 5.93, 12.79], [1.42, 7.35, 12.89], [1.37, 7.31, 14.99], [8.67, 5.86, 14.87], [0.09, 5.94, 16.78], [1.54, 7.36, 17.03], [1.45, 10.15, 6.9], [0.0, 0.0, 6.65], [0.0, 8.69, 8.7], [1.45, 10.14, 8.81], [1.45, 10.15, 10.85], [-0.0, 8.7, 10.85], [0.01, 8.94, 12.77], [1.52, 10.21, 12.87], [1.61, 10.19, 14.99], [0.05, 8.82, 14.9], [0.03, 8.57, 16.89], [1.48, 10.18, 16.87], [4.35, 1.45, 6.9], [2.9, 2.9, 6.65], [2.9, 11.59, 8.7], [4.35, 1.45, 8.81], [4.35, 1.45, 10.85], [2.9, -0.0, 10.85], [2.92, 0.24, 12.77], [4.41, 1.54, 12.85], [4.37, 1.37, 14.94], [2.87, 0.1, 14.88], [2.99, 11.54, 16.82], [4.36, 1.5, 16.82], [4.35, 4.35, 6.9], [2.9, 5.8, 6.65], [2.9, 2.9, 8.7], [4.35, 4.35, 8.81], [4.35, 4.35, 10.85], [2.9, 2.9, 10.85], [2.84, 2.94, 12.8], [4.32, 4.43, 12.92], [4.34, 4.46, 15.06], [2.92, 2.94, 14.89], [2.68, 3.07, 16.84], [4.24, 4.36, 17.17], [4.35, 7.25, 6.9], [2.9, 8.7, 6.65], [2.9, 5.79, 8.7], [4.35, 7.24, 8.81], [4.35, 7.25, 10.85], [2.9, 5.8, 10.85], [2.9, 6.03, 12.78], [4.41, 7.24, 12.94], [4.35, 7.21, 15.13], [2.86, 5.86, 14.92], [2.93, 6.03, 16.88], [4.46, 7.34, 17.17], [4.35, 10.15, 6.9], [2.9, 0.0, 6.65], [2.9, 8.69, 8.7], [4.35, 10.14, 8.81], [4.35, 10.15, 10.85], [2.9, 8.7, 10.85], [3.02, 8.72, 12.78], [4.35, 10.26, 12.91], [4.33, 10.25, 15.01], [2.95, 8.72, 14.89], [3.01, 8.8, 16.83], [4.39, 10.27, 17.1], [7.25, 1.45, 6.9], [5.8, 2.9, 6.65], [5.8, 11.59, 8.7], [7.25, 1.45, 8.81], [7.25, 1.45, 10.85], [5.8, -0.0, 10.85], [5.98, 0.07, 12.77], [7.29, 1.54, 12.89], [7.33, 1.54, 15.0], [5.86, 0.05, 14.89], [5.84, 0.08, 16.84], [7.18, 1.6, 17.06], [7.25, 4.35, 6.9], [5.8, 5.8, 6.65], [5.8, 2.9, 8.7], [7.25, 4.35, 8.81], [7.25, 4.35, 10.85], [5.8, 2.9, 10.85], [5.79, 3.12, 12.8], [7.34, 4.35, 12.87], [7.09, 4.4, 14.9], [5.75, 2.93, 14.86], [5.82, 2.96, 16.77], [7.28, 4.42, 16.85], [7.25, 7.25, 6.9], [5.8, 8.7, 6.65], [5.8, 5.79, 8.7], [7.25, 7.24, 8.81], [7.25, 7.25, 10.85], [5.8, 5.8, 10.85], [5.92, 5.78, 12.81], [7.24, 7.36, 12.92], [7.32, 7.43, 15.07], [5.83, 5.9, 14.91], [5.73, 5.67, 16.89], [7.17, 7.26, 17.06], [7.25, 10.15, 6.9], [5.8, 0.0, 6.65], [5.8, 8.69, 8.7], [7.25, 10.14, 8.81], [7.25, 10.15, 10.85], [5.8, 8.7, 10.85], [5.65, 8.75, 12.79], [7.2, 10.15, 12.95], [7.25, 10.16, 15.14], [5.78, 8.76, 14.95], [5.8, 8.96, 16.92], [7.36, 10.23, 17.21], [2.94, 5.06, 31.75], [7.75, 8.21, 31.25], [1.71, 8.45, 30.95], [3.55, 6.88, 29.7], [6.35, 7.0, 29.22], [0.46, 7.12, 28.85], [2.31, 5.55, 27.61], [4.92, 5.81, 26.92], [1.1, 8.92, 26.8], [4.03, 6.51, 24.4], [0.21, 9.62, 24.28], [0.65, 6.98, 23.65], [2.51, 5.41, 22.35], [7.45, 8.44, 22.0], [1.6, 8.52, 21.6], [3.44, 6.9, 20.22], [3.89, 4.31, 19.22], [8.68, 7.58, 19.66], [5.11, 7.95, 31.75], [1.23, 11.11, 31.25], [3.89, 11.35, 30.95], [5.72, 9.78, 29.7], [8.53, 9.9, 29.22], [2.63, 10.02, 28.85], [4.48, 8.44, 27.61], [7.1, 8.71, 26.92], [3.28, 0.22, 26.8], [6.2, 9.41, 24.4], [2.38, 0.92, 24.28], [2.82, 9.88, 23.65], [4.66, 8.29, 22.36], [0.93, 11.33, 22.01], [3.74, 11.43, 21.61], [5.58, 9.83, 20.27], [5.95, 7.29, 18.97], [2.13, 10.41, 19.65], [7.29, 10.85, 31.75], [3.4, 2.41, 31.25], [6.06, 2.65, 30.95], [7.89, 1.08, 29.7], [2.01, 1.21, 29.22], [4.81, 1.32, 28.85], [6.66, 11.34, 27.61], [0.58, 0.01, 26.92], [5.45, 3.12, 26.8], [8.38, 0.71, 24.4], [4.56, 3.82, 24.28], [5.0, 1.19, 23.64], [6.85, 11.19, 22.36], [3.13, 2.64, 22.0], [5.93, 2.76, 21.6], [7.81, 1.17, 20.27], [8.05, 10.23, 19.17], [4.34, 1.65, 19.64], [0.76, 2.16, 31.75], [5.58, 5.31, 31.25], [8.24, 5.55, 30.95], [1.37, 3.98, 29.7], [4.18, 4.11, 29.22], [6.98, 4.22, 28.85], [0.13, 2.65, 27.61], [2.75, 2.91, 26.92], [7.62, 6.02, 26.8], [1.86, 3.61, 24.4], [6.73, 6.72, 24.28], [7.17, 4.09, 23.64], [0.35, 2.52, 22.36], [5.3, 5.54, 21.99], [8.13, 5.65, 21.59], [1.32, 4.05, 20.24], [1.64, 1.49, 19.23], [6.54, 4.62, 19.65]], "relaxed_positions_A": [[1.45, 1.45, 6.9], [0.0, 2.9, 6.65], [0.0, 11.59, 8.7], [1.45, 1.45, 8.81], [1.45, 1.45, 10.85], [0.0, 0.0, 10.85], [8.59, 11.48, 12.81], [1.44, 1.39, 12.94], [1.42, 1.51, 15.1], [0.01, -0.02, 14.95], [8.6, 0.16, 16.89], [1.45, 1.42, 17.22], [1.45, 4.35, 6.9], [0.0, 5.8, 6.65], [0.0, 2.9, 8.7], [1.45, 4.35, 8.81], [1.45, 4.35, 10.85], [0.0, 2.9, 10.85], [0.22, 2.86, 12.78], [1.49, 4.39, 12.89], [1.47, 4.22, 14.99], [8.66, 2.92, 14.9], [8.57, 2.86, 16.84], [1.37, 4.37, 17.02], [1.45, 7.25, 6.9], [0.0, 8.7, 6.65], [0.0, 5.79, 8.7], [1.45, 7.24, 8.81], [1.45, 7.25, 10.85], [0.0, 5.8, 10.85], [8.55, 5.81, 12.85], [1.36, 7.26, 12.9], [1.4, 7.33, 14.99], [8.71, 5.79, 14.92], [0.03, 5.86, 16.84], [1.55, 7.26, 17.07], [1.45, 10.15, 6.9], [0.0, 0.0, 6.65], [0.0, 8.69, 8.7], [1.45, 10.14, 8.81], [1.45, 10.15, 10.85], [0.0, 8.7, 10.85], [-0.07, 8.78, 12.8], [1.46, 10.14, 12.86], [1.38, 9.98, 14.97], [-0.11, 8.7, 14.92], [0.06, 8.46, 16.9], [1.45, 10.11, 16.86], [4.35, 1.45, 6.9], [2.9, 2.9, 6.65], [2.9, 11.59, 8.7], [4.35, 1.45, 8.81], [4.35, 1.45, 10.85], [2.9, 0.0, 10.85], [2.91, 0.13, 12.86], [4.43, 1.45, 12.85], [4.33, 1.29, 14.9], [2.79, -0.02, 14.91], [3.03, 11.51, 16.82], [4.34, 1.42, 16.85], [4.35, 4.35, 6.9], [2.9, 5.8, 6.65], [2.9, 2.9, 8.7], [4.35, 4.35, 8.81], [4.35, 4.35, 10.85], [2.9, 2.9, 10.85], [2.9, 2.85, 12.82], [4.33, 4.36, 12.93], [4.33, 4.39, 15.08], [2.96, 2.86, 14.9], [2.7, 2.96, 16.84], [4.23, 4.26, 17.24], [4.35, 7.25, 6.9], [2.9, 8.7, 6.65], [2.9, 5.79, 8.7], [4.35, 7.24, 8.81], [4.35, 7.25, 10.85], [2.9, 5.8, 10.85], [2.88, 5.95, 12.81], [4.36, 7.19, 12.94], [4.35, 7.14, 15.14], [2.84, 5.79, 14.94], [2.85, 5.88, 16.88], [4.44, 7.23, 17.24], [4.35, 10.15, 6.9], [2.9, 0.0, 6.65], [2.9, 8.69, 8.7], [4.35, 10.14, 8.81], [4.35, 10.15, 10.85], [2.9, 8.7, 10.85], [2.9, 8.62, 12.82], [4.32, 10.17, 12.91], [4.34, 10.23, 15.01], [2.96, 8.66, 14.92], [2.99, 8.71, 16.86], [4.36, 10.16, 17.15], [7.25, 1.45, 6.9], [5.8, 2.9, 6.65], [5.8, 11.59, 8.7], [7.25, 1.45, 8.81], [7.25, 1.45, 10.85], [5.8, 0.0, 10.85], [5.95, -0.04, 12.78], [7.28, 1.46, 12.9], [7.29, 1.48, 15.02], [5.84, 0.01, 14.9], [5.79, -0.05, 16.86], [7.16, 1.44, 17.14], [7.25, 4.35, 6.9], [5.8, 5.8, 6.65], [5.8, 2.9, 8.7], [7.25, 4.35, 8.81], [7.25, 4.35, 10.85], [5.8, 2.9, 10.85], [5.82, 3.0, 12.83], [7.32, 4.26, 12.87], [7.19, 4.41, 14.91], [5.76, 2.88, 14.92], [5.8, 2.82, 16.82], [7.24, 4.34, 16.92], [7.25, 7.25, 6.9], [5.8, 8.7, 6.65], [5.8, 5.79, 8.7], [7.25, 7.24, 8.81], [7.25, 7.25, 10.85], [5.8, 5.8, 10.85], [5.89, 5.68, 12.8], [7.2, 7.26, 12.93], [7.26, 7.29, 15.12], [5.8, 5.83, 14.9], [5.66, 5.6, 16.88], [7.12, 7.19, 17.16], [7.25, 10.15, 6.9], [5.8, 0.0, 6.65], [5.8, 8.69, 8.7], [7.25, 10.14, 8.81], [7.25, 10.15, 10.85], [5.8, 8.7, 10.85], [5.61, 8.64, 12.79], [7.18, 10.06, 12.96], [7.19, 10.19, 15.17], [5.76, 8.69, 15.0], [5.73, 8.82, 16.93], [7.37, 10.12, 17.28], [3.0, 4.81, 31.86], [7.81, 7.97, 31.36], [1.77, 8.2, 31.06], [3.6, 6.63, 29.81], [6.41, 6.76, 29.33], [0.52, 6.88, 28.96], [2.37, 5.3, 27.72], [4.98, 5.56, 27.03], [1.16, 8.67, 26.91], [4.09, 6.26, 24.51], [0.26, 9.37, 24.39], [0.7, 6.75, 23.71], [2.59, 5.17, 22.46], [7.51, 8.21, 22.07], [1.65, 8.29, 21.66], [3.53, 6.68, 20.33], [3.95, 4.12, 19.25], [8.73, 7.38, 19.7], [5.17, 7.71, 31.86], [1.28, 10.86, 31.36], [3.94, 11.1, 31.06], [5.78, 9.53, 29.81], [8.58, 9.66, 29.33], [2.69, 9.78, 28.96], [4.54, 8.2, 27.72], [7.15, 8.46, 27.03], [3.33, -0.03, 26.91], [6.26, 9.16, 24.51], [2.44, 0.68, 24.39], [2.87, 9.64, 23.72], [4.74, 8.05, 22.46], [0.97, 11.09, 22.07], [3.76, 11.19, 21.67], [5.62, 9.61, 20.36], [6.04, 7.06, 19.1], [2.13, 10.19, 19.67], [7.34, 10.61, 31.86], [3.46, 2.17, 31.36], [6.12, 2.4, 31.06], [7.95, 0.83, 29.81], [2.06, 0.96, 29.33], [4.86, 1.08, 28.96], [6.71, 11.1, 27.72], [0.63, -0.23, 27.03], [5.51, 2.87, 26.91], [8.43, 0.47, 24.51], [4.61, 3.58, 24.39], [5.04, 0.94, 23.71], [6.91, 10.95, 22.47], [3.16, 2.4, 22.07], [5.95, 2.52, 21.68], [7.84, 0.96, 20.39], [8.05, 10.07, 19.19], [4.34, 1.43, 19.71], [0.82, 1.91, 31.86], [5.63, 5.07, 31.36], [8.29, 5.3, 31.06], [1.43, 3.73, 29.81], [4.24, 3.86, 29.33], [7.04, 3.98, 28.96], [0.19, 2.4, 27.72], [2.81, 2.67, 27.03], [7.68, 5.77, 26.91], [1.91, 3.37, 24.51], [6.79, 6.48, 24.39], [7.23, 3.86, 23.71], [0.41, 2.28, 22.47], [5.35, 5.32, 22.08], [8.17, 5.43, 21.65], [1.38, 3.83, 20.33], [1.63, 1.3, 19.23], [6.59, 4.38, 19.73]], "largest_force_eV_per_A": 0.069}, "run_times": ["structure search with the learned potential PET-MAD and D3 (216 atoms): 354 s on 16 vCPUs (Intel Xeon).", "r²SCAN+rVV10 relaxation of a slab in our DFT code, 4 runs (72 to 216 atoms): 49 to 3,633 s each on 16 vCPUs (AMD EPYC, Intel Xeon).", "r²SCAN+rVV10 single point of a slab in our DFT code (216 atoms): 273 s on 60 vCPUs (AMD EPYC).", "r²SCAN+rVV10 single point of a slab in our DFT code, 2 runs (72 to 144 atoms): 43 to 226 s each on 16 vCPUs (AMD EPYC, Intel Xeon)."]}